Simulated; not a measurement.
{"formula": "CaMgZn2O4", "space_group": "I-42m", "property": "effective masses", "method": {"name": "r²SCAN without spin–orbit coupling or phonons, as the bare bands' conductivity masses, averaged over each edge's carriers at 300 K", "program": "The DFT code and BoltzTraP2 26.3.1", "known_error": "In our tests against HSE06 with spin–orbit coupling, r²SCAN's mean masses were 8% off for the electrons of 12 semiconductors and 13% off for the holes of nine, which were mostly too light."}, "notes": ["A carrier's mass is the harmonic mean over directions.", "The distance to the next band is the least at one k-point, among the states within 0.1 eV of the edge.", "Coordinates of k are in the reciprocal axes of the conventional cell.", "The remaining notes are on the crystal's structure and ground state.", "The gap of an oxide of Zn, Cd, In or tetravalent Sn in r²SCAN is often half the real one."], "values": {"electron_mass_mₑ": 0.32, "electron_density_of_states_mass_mₑ": 0.31, "effective_density_of_conduction_states_at_300_K_per_cm3": 4.4e+18, "conduction_bottom_at": "Γ", "distance_to_the_next_conduction_band_eV": 3.24, "hole_mass_mₑ": 2.3, "hole_masses_by_direction_mₑ": {"in the ab plane": 2.6, "along c": 1.9}, "hole_density_of_states_mass_mₑ": 3.9, "effective_density_of_valence_states_at_300_K_per_cm3": 1.9e+20, "valence_top_at": "zone-boundary point k = (0.5, 0.5, 0)", "distance_to_the_next_valence_band_eV": 0.14}, "structure": {"cell": {"a": 4.887, "c": 8.63}, "sites": [["Ca", "2a", 0, 0, 0], ["Mg", "2b", 0, 0, 0.5], ["Zn", "4d", 0, 0.5, 0.25], ["O", "8i", 0.227, 0.227, 0.3643]], "relaxed_in": "r²SCAN", "starting_structure": "a calculated one from the Alexandria database"}, "ground_state": {"method": "r²SCAN", "program": "dft", "energy_above_hull_meV_per_atom": 115, "magnetic_order": "none"}, "run_times": {"this_property": ["r²SCAN single point with band energies, 4 runs (8 atoms, 5×5×5 k-mesh): from 9 s (bands at 39 k-points) to 18 s (bands at 266 k-points) on 4 vCPUs (AMD EPYC), summing to 50 s.", "r²SCAN single point with band energies, 2 runs (8 atoms, 5×5×5 k-mesh, bands at 320 k-points): 6 to 11 s each on 16 vCPUs (AMD EPYC).", "BoltzTraP2, band interpolation and Boltzmann transport (8 atoms, 4 bands, 478 irreducible k-points): 35 s on 4 vCPUs (AMD EPYC).", "Together these used 10 vCPU-minutes."]}}